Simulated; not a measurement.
{"formula": "KAgSeO4", "space_group": "P31c", "property": "relaxed structure and formation energy", "method": {"name": "r²SCAN", "program": "dft", "known_error": "On oxides and halides in our tests, it missed measured formation enthalpies by 0.07 eV per atom and volumes by 1% on average. Its competing phases and elements may have used any of our builds. Put on one zero, their energies agreed within 0.13 meV per atom in nine of ten, but about one magnetic run in fifty ended in another state."}, "notes": ["A learned potential took the relaxation's first steps, and DFT finished it. No distortion of lower symmetry was looked for, except any that an order of spins or orbitals brings, so the crystal may be unstable against one.", "The hull is built from a list of measured and predicted phases of these elements, in the same method. Most of those were relaxed by a learned potential and then loosely by DFT, which in a few left the potential's cell as it was.", "In our tests the cohesive energies of 22 transition metals missed by 0.4 eV per atom on average, and a compound carries its elements' errors in proportion.", "A label such as O1 counts that element's sites, in the structure's order.", "The formation energy is relative to bcc K, fcc Ag, trigonal Se and O₂ molecules.", "Our list of phases has no other structure of this formula, so none was compared.", "r²SCAN puts Cu's and Ag's filled d levels too high, so such a compound's gap is typically 0.8 to 1.5 eV too narrow, and can close."], "structure": {"cell": {"a": 5.588, "c": 9.196}, "sites": [["K", "2a", 0, 0, 0], ["Ag", "2b", "1/3", "2/3", 0.2309], ["Se", "2b", "1/3", "2/3", 0.7951], ["O", "2b", "1/3", "2/3", 0.9734], ["O", "6c", 0.0923, 0.3593, 0.7362]], "relaxed_in": "r²SCAN", "before_relaxation": {"source": "a calculated one, made by putting other elements into a structure from the Materials Project or the Crystallography Open Database and relaxing it with the learned potential PET-OMat", "space_group": "P31c", "cell": {"a": 5.703, "c": 9.49}, "sites": [["K", "2a", 0, 0, 0], ["Ag", "2b", "1/3", "2/3", 0.221], ["Se", "2b", "1/3", "2/3", 0.7897], ["O", "2b", "1/3", "2/3", 0.9656], ["O", "6c", 0.0865, 0.3629, 0.731]]}}, "values": {"formation_energy_eV_per_atom": -1.012, "energy_above_hull_meV_per_atom": 32, "cohesive_energy_eV_per_atom": 3.53, "band_gap_eV": 2.43, "gap_is_direct": false, "least_direct_gap_eV": 2.81, "density_g_per_cm3": 3.87, "volume_Å3_per_atom": 17.76, "magnetic_order": "none", "dimensions_of_bonding": 3, "is_polar": true, "nearest_neighbours_Å": {"Se–O": 1.64, "Ag–O": 2.31, "K–O": 2.82}, "neighbours": {"K": "9 O (3 at 2.82, 3 at 3.02 and 3 at 3.24 Å)", "Ag": "4 O (3 at 2.31 and 1 at 2.37 Å) [AgO₄, with angles of 91 and 120°]", "Se": "4 O (1 at 1.64 and 3 at 1.66 Å) [SeO₄ tetrahedron]", "O1": "1 Se at 1.64 Å, 1 Ag at 2.37 Å (Se–O–Ag 180°) and 3 K at 3.24 Å", "O2": "1 Se at 1.66 Å, 1 Ag at 2.31 Å (Se–O–Ag 110°) and 2 K at 2.82 and 3.02 Å"}, "shortest_distances_of_other_pairs_Å": {"K–Ag": 3.86}, "lowest_mixture_of_other_formulas": [{"formula": "Ag2SeO4", "space_group": "Fddd", "share_of_atoms": 0.5, "formation_energy_eV_per_atom": -0.54, "structure_is_from": "the Materials Project"}, {"formula": "K2SeO4", "space_group": "Pnma", "share_of_atoms": 0.5, "formation_energy_eV_per_atom": -1.55, "structure_is_from": "the Materials Project"}], "energy_above_that_mixture_meV_per_atom": 32}, "notes_on_the_results": {"notes": ["Through its 4 O, Ag shares corners with 4 Se. Through its 4 O, Se shares corners with 4 Ag. That count leaves out K.", "No moments survive from a start with parallel spins.", "The band gap is indirect, from M to Γ. The least direct gap lies at Γ."]}, "run_times": {"relaxation_and_ground_state": ["The learned potential PET-MAD, first guess at the structure, which DFT may not use (14 atoms): 18 s on 4 vCPUs (AMD EPYC).", "r²SCAN single point, 2 runs (14 atoms): 16 s (48 k-points, spin-polarised) and 22 s (196 k-points) on 4 vCPUs (Intel Xeon 6975P-C).", "r²SCAN relaxation (14 atoms, 48 k-points, 6 steps): 16 s on 4 vCPUs (Intel Xeon 6975P-C).", "r²SCAN single point with band energies, 2 runs (14 atoms, 48 k-points): 10 s (bands at 9 k-points) and 38 s (bands at 52 k-points) on 4 vCPUs (Intel Xeon).", "Together these used 8.0 vCPU-minutes."]}}